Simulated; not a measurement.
{"formula": "Cu2CdSnTe4", "space_group": "I-42m", "property": "piezoelectric response", "method": {"name": "r²SCAN+rVV10, from the Berry phases and stresses of strained cells, the Born charges and the vibrations at Γ, at 0 K, with the response to a field in r²SCAN", "program": "dft", "known_error": "In our tests of r²SCAN on three crystals like wurtzite, d₃₃ was 2 to 20% from the measured one, and a soft crystal's coefficients, or those whose electrons' and atoms' parts largely cancel, can be much further off."}, "notes": ["The coefficients are the independent ones of one domain, in Voigt's notation, with x along a and y in the plane of a and b. e is for a held strain, and d for a free crystal.", "The values leave out spin–orbit coupling.", "The remaining notes are on the crystal's structure and ground state.", "r²SCAN+rVV10 puts Cu's and Ag's filled d levels too high, so such a compound's gap is typically 0.6 to 1.1 eV too narrow, and can close.", "With spin–orbit coupling a gap in r²SCAN+rVV10 is usually too narrow, so it needn't be nearer the real one than the gap without."], "caution": "Some of these results are doubtful; see the notes after them.", "values": {"largest_longitudinal_e_C_per_m2": null, "largest_longitudinal_d_pC_per_N": null, "largest_shear_d_pC_per_N": null, "size_of_hydrostatic_d_pC_per_N": null, "largest_longitudinal_g_mV_m_per_N": null, "largest_thickness_coupling_k2_percent": null, "largest_shear_thickness_coupling_k2_percent": null, "largest_clamped_film_e31f_C_per_m2": null, "largest_harvesting_figure_GPa": null, "e_C_per_m2": null, "d_pC_per_N": null}, "structure": {"cell": {"a": 6.218, "c": 12.3}, "sites": [["Cu", "4d", 0, 0.5, 0.25], ["Cd", "2a", 0, 0, 0], ["Sn", "2b", 0, 0, 0.5], ["Te", "8i", 0.2479, 0.2479, 0.358]], "relaxed_in": "r²SCAN+rVV10", "starting_structure": "a calculated one from the Materials Project"}, "ground_state": {"method": "r²SCAN+rVV10", "program": "dft", "energy_above_hull_meV_per_atom": 12, "magnetic_order": "none"}, "notes_on_the_results": {"notes": ["The numbers that follow are only as calculated, and are too unsure to count as results. In r²SCAN+rVV10 the least direct gap is only 0.19 eV, which is too small for us to rely on the response to a field. The response to a field didn't converge with the k-points. The DFT code puts the error of ε∞ at 12.", "Piezoelectric stress coefficients, with x along a and y in the plane of a and b: e₁₄ = −0.03 and e₃₆ = −0.04 C/m². Strain coefficients, for a free crystal, as calculated but too unsure to count: d₁₄ = −1.2 and d₃₆ = −1.3 pC/N.", "Elastic constants, with the atoms free and no field: C₁₁ = 68.2, C₁₂ = 43.4, C₁₃ = 43.6, C₃₃ = 69.5, C₄₄ = 27.6 and C₆₆ = 29.1 GPa.", "The longitudinal e is largest in size along (x, y, z) = (0.58, 0.58, 0.58), at −0.04 C/m². Of that, +0.62 comes from the electrons with the atoms held, and −0.66 from the atoms' shifts.", "A plate's most nearly longitudinal thickness vibration has a coupling k² of under 0.1%, however the plate is cut. A shear thickness vibration's k² is under 0.1% in any cut.", "In a film that its substrate holds in the plane, the transverse coefficient e₃₁,f, which is the charge on its faces for a stretch in the plane, is up to 0.04 C/m² in size, with the film's normal along c. The harvesting figure e₃₁,f²/ε is under 0.1 GPa.", "In size, the largest longitudinal d is 0.7 pC/N, along (x, y, z) = (0.58, 0.58, 0.58). The largest voltage coefficient g of a plate with electrodes on its faces, which is d over the free crystal's permittivity, both along its normal, is 5.1 mV m/N, along (x, y, z) = (0.58, 0.58, 0.57). The largest shear coefficient of any cut is 1.3 pC/N in size, with the field along c, and the shear in the plane normal to the field. The crystal isn't polar, so an equal pressure on all sides gives no polarisation.", "No total e here reaches 0.1 C/m², and two programs' values can differ by 0.02 C/m², so e and the figures that follow from it are rough."]}, "run_times": {"this_property": ["r²SCAN+rVV10 finite-difference Γ-point phonons with their ground state (8 atoms, 144 k-points): 8.0 min on 16 vCPUs (Intel Xeon).", "r²SCAN DFPT permittivity and Born charges with their ground state (8 atoms, 144 k-points, 1,152-point k-mesh for the field's response in a reduced basis): 4.9 min on 16 vCPUs (Intel Xeon).", "r²SCAN DFPT permittivity and Born charges with their ground state (8 atoms, 800 k-points, 1,920-point k-mesh for the field's response in a reduced basis): 28 min on 32 vCPUs (AMD EPYC).", "r²SCAN+rVV10 single point with Berry-phase polarisation, 5 runs (8 atoms, 8×8×8 k-mesh): 74 s to 1.9 min each on 16 vCPUs, summing to 7.6 min.", "Together these used 20 vCPU-hours."]}}